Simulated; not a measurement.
{"material": "amorphous SiO₂/largely crystalline HfO₂ with an oxide layer of 75% Zr and 25% Lu", "family": "dipole layers between amorphous silica and largely crystalline hafnia", "design": {"dopant": "Zr", "codopant": "Lu", "share": 25}, "added_cations_1e14_per_cm2": {"Lu": 1.81, "Zr": 5.44}, "method": "Learned potentials made this structure. NEP89 quenched the two films, and PET-MAD relaxed them, and then, with every mass set to 25 u, melted the middle of the stack at 5000 K, held it at 3200 K for 4.5 ps, cooled it to 1400 K in 9 ps and then to 100 K, and relaxed it. r²SCAN at 500 eV (PAW, Γ point, dipole correction) then relaxed it for up to 12 steps, towards 0.12 eV/Å. Atoms tagged 0 stayed where the potentials put them, and those tagged 2 moved as one body. The undoped stacks' and crystalline oxides' values were calculated beforehand in the DFT code, with the same PAW files. A threshold shift is the vacuum step of a blank, which is the same stack with a layer of HfO₂, less this stack's.", "check_against_measurements": "This method missed its check: for six elements, differences between mean shifts were 0.32 V off, where 0.25 was allowed and predicting no change gives 0.44. That supports a large change's direction, and not its size. The other quantities are unchecked. No measured shift was compared for Lu. No measured shift was compared for Zr.", "limits": "There is no silicon channel, gate metal or fixed charge, and the layer was put at the interface by hand. The potentials have no explicit long-range electrostatics. PET-MAD's energies favour large dipoles more than r²SCAN's do, so it probably exaggerates differences between layers. The slab's free faces can set its gap. The melt's height is fixed by an assumed volume for each oxide, which the added thickness mostly repeats.", "note": "This is one small glass. Its step scatters from glass to glass by 0.6 to 1.2 V, depending on the layer, so only the mean of many is a prediction. A state's shares are as the DFT code divides it among the atoms, and another division would give other shares.", "zero_of_the_shifts": "The blank only adds HfO₂ to HfO₂, which should shift nothing, yet its vacuum step lies 0.26 ± 0.05 V from that of the stack with no layer, for an unknown cause. So the zero of these shifts is unsure by about that much, and those from the blank were mostly more negative than the measured ones. This layer's mean shift is negative from the blank and positive from the stack with no layer, so the calculation doesn't show which way it moves a threshold.", "threshold_shift_of_all_cells_V": {"mean": -0.093, "standard_error": 0.061, "cells": 127, "mean_from_the_stack_with_no_layer": 0.165}, "r2SCAN": {"vacuum_step_hafnia_less_silica_eV": -1.632, "slab_gap_eV": 4.184, "highest_filled_state_shares": {"Si": 0.04, "O": 0.9, "Hf": 0.0, "Zr": 0.0, "Lu": 0.06}, "lowest_empty_state_shares": {"Si": 0.0, "O": 0.42, "Hf": 0.53, "Zr": 0.04, "Lu": 0.01}, "threshold_shift_V": 0.67, "largest_force_left_eV_per_angstrom": 0.108, "dopants": {"Lu": {"effective_coordination_number": 5.92, "oxygen_bond_angstrom": 2.224, "share_of_its_oxygens_on_Si": 0.55, "share_of_its_oxygens_on_Hf": 0.27}, "Zr": {"effective_coordination_number": 5.06, "oxygen_bond_angstrom": 2.072, "share_of_its_oxygens_on_Si": 0.52, "share_of_its_oxygens_on_Hf": 0.36}}, "Si_O_Si_bridges": 41, "oxygens_on_one_Si": 15, "O_O_bonds": 0}, "structure_from_the_learned_potentials": {"cell_angstrom": [10.5, 10.5, 29.0], "elements": "Si O Si O O Si Si O Si O O O O Si O Si O O O O Si O Si O O Si Si Si O O O O Si O O Si O O O Si O O O Si O Si O O O O O O O Si Si O O O O O O O Si Si Si O Si O O Si O O Hf Hf Hf Hf Hf O O O Hf Hf O Hf Hf O O O O O O Hf O O O O O O Hf Hf O Hf O O O O O O Hf O O O Hf O Hf O Hf Hf O O O O O Hf O Hf O O O O O Hf Hf O Hf Hf O O O O O O O O O Zr O O O O O Lu Zr O O O O Zr O Zr O O Zr Zr O Lu O", "tags": "11110010100100000000010111100001010100101010001010110011000111111111001122212222211122112112121211111212111212122212112122121212122112212111212211111111111111111111111", "positions_angstrom": [[7.343, 4.854, 9.05], [3.972, 1.822, 13.994], [0.362, 1.927, 11.044], [8.2, 0.877, 13.366], [0.617, 8.298, 5.715], [5.634, 7.336, 8.396], [5.569, 4.972, 11.468], [6.863, 6.361, 8.845], [8.893, 0.495, 14.783], [8.092, 10.269, 7.792], [0.619, 5.64, 5.851], [5.07, 8.031, 9.748], [3.835, 1.949, 5.225], [0.667, 4.243, 6.681], [4.625, 6.351, 7.57], [8.202, 0.136, 6.197], [4.425, 3.103, 7.466], [7.179, 9.641, 5.385], [0.771, 4.534, 8.279], [8.822, 2.155, 8.426], [4.677, 1.736, 8.305], [6.456, 4.212, 10.277], [8.435, 2.931, 7.059], [3.482, 0.254, 12.083], [10.424, 3.406, 10.637], [4.027, 7.308, 10.781], [4.678, 0.593, 13.207], [1.352, 7.004, 6.311], [7.817, 1.752, 6.074], [5.42, 7.312, 5.224], [9.778, 3.491, 6.359], [10.475, 1.333, 12.446], [3.579, 0.453, 5.868], [0.56, 5.992, 10.336], [2.006, 3.444, 6.248], [3.056, 0.949, 10.675], [9.753, 10.49, 5.717], [1.272, 7.04, 7.944], [2.368, 10.286, 9.811], [5.799, 8.831, 5.79], [1.725, 3.075, 14.324], [2.869, 7.014, 5.762], [4.733, 9.794, 14.158], [7.788, 0.97, 8.84], [6.238, 1.427, 8.629], [0.658, 9.84, 6.213], [8.88, 4.999, 9.44], [2.009, 0.063, 5.658], [0.296, 8.597, 9.944], [0.725, 9.852, 7.822], [7.875, 0.59, 10.48], [5.953, 0.874, 12.275], [3.978, 0.544, 7.446], [3.627, 3.347, 6.071], [8.895, 6.19, 15.768], [0.041, 0.839, 9.874], [5.976, 8.555, 7.383], [4.214, 4.76, 5.472], [7.401, 4.099, 7.582], [8.479, 6.424, 14.176], [9.36, 9.525, 17.796], [4.085, 1.781, 9.799], [10.418, 4.678, 9.664], [1.159, 7.265, 9.553], [7.439, 0.224, 12.051], [4.832, 4.105, 12.616], [0.823, 10.024, 9.393], [6.505, 6.128, 12.149], [4.566, 9.791, 5.307], [4.319, 6.324, 5.967], [2.006, 2.058, 11.213], [2.6, 7.546, 10.134], [6.975, 4.4, 22.245], [9.562, 2.647, 23.343], [4.312, 9.649, 23.336], [2.807, 4.318, 18.401], [9.565, 9.646, 23.341], [8.416, 0.9, 23.769], [5.566, 6.148, 21.76], [2.844, 6.149, 21.956], [1.728, 4.4, 22.247], [5.306, 6.159, 19.711], [4.245, 4.424, 19.847], [0.05, 2.632, 19.602], [9.562, 6.146, 23.343], [5.606, 4.402, 23.72], [9.478, 7.94, 19.836], [1.5, 4.35, 20.012], [0.356, 7.902, 23.709], [6.741, 7.921, 20.071], [3.94, 9.722, 18.123], [1.729, 7.9, 22.24], [10.31, 7.34, 15.93], [8.414, 4.4, 23.771], [10.48, 1.029, 15.211], [0.355, 4.395, 23.717], [10.181, 5.002, 15.713], [1.456, 0.859, 20.096], [2.818, 7.959, 18.335], [2.829, 0.891, 18.591], [4.209, 0.887, 20.028], [6.978, 7.895, 22.241], [2.288, 4.298, 16.423], [2.842, 2.652, 21.959], [6.719, 0.9, 20.053], [6.787, 2.646, 18.148], [7.745, 4.935, 16.292], [0.317, 2.642, 21.761], [5.419, 2.624, 19.654], [8.096, 6.146, 21.949], [1.818, 9.504, 14.381], [5.563, 2.658, 21.76], [6.979, 0.9, 22.241], [2.841, 9.65, 21.948], [0.069, 9.654, 19.544], [5.605, 0.901, 23.708], [7.964, 0.919, 18.062], [5.417, 9.672, 19.645], [8.416, 7.892, 23.769], [9.213, 6.133, 18.116], [8.091, 2.651, 21.955], [3.165, 7.903, 23.766], [9.479, 4.37, 19.873], [4.312, 2.651, 23.346], [1.508, 7.983, 19.976], [1.726, 0.899, 22.242], [4.108, 6.157, 17.85], [3.165, 0.898, 23.767], [1.52, 6.17, 18.116], [0.314, 9.651, 21.756], [5.606, 7.9, 23.712], [8.023, 7.956, 18.319], [8.03, 4.369, 18.374], [3.165, 4.403, 23.776], [4.314, 6.15, 23.345], [0.081, 6.159, 19.622], [5.564, 9.645, 21.753], [9.428, 0.895, 19.591], [1.408, 9.769, 17.911], [6.761, 4.367, 20.096], [0.321, 6.145, 21.762], [3.934, 2.564, 18.16], [0.356, 0.895, 23.715], [8.088, 9.647, 21.959], [6.653, 6.118, 18.255], [5.89, 5.94, 16.313], [7.761, 7.378, 16.355], [1.417, 2.493, 18.062], [2.471, 7.898, 16.246], [5.427, 7.244, 14.795], [4.943, 4.39, 15.628], [0.421, 3.03, 16.095], [3.63, 3.925, 14.233], [4.357, 5.729, 10.691], [9.348, 2.807, 17.841], [7.405, 9.119, 12.318], [9.24, 9.416, 14.816], [0.424, 9.247, 15.91], [4.014, 7.854, 12.302], [3.525, 8.164, 14.208], [6.789, 9.676, 18.134], [2.76, 6.055, 14.287], [7.032, 7.499, 13.428], [1.509, 6.066, 15.878], [8.033, 0.98, 16.064], [1.684, 1.112, 13.58], [4.217, 7.88, 19.821]]}, "structure_after_r2SCAN": {"cell_angstrom": [10.5, 10.5, 29.0], "elements": "Si O Si O O Si Si O Si O O O O Si O Si O O O O Si O Si O O Si Si Si O O O O Si O O Si O O O Si O O O Si O Si O O O O O O O Si Si O O O O O O O Si Si Si O Si O O Si O O Hf Hf Hf Hf Hf O O O Hf Hf O Hf Hf O O O O O O Hf O O O O O O Hf Hf O Hf O O O O O O Hf O O O Hf O Hf O Hf Hf O O O O O Hf O Hf O O O O O Hf Hf O Hf Hf O O O O O O O O O Zr O O O O O Lu Zr O O O O Zr O Zr O O Zr Zr O Lu O", "tags": "11110010100100000000010111100001010100101010001010110011000111111111001122212222211122112112121211111212111212122212112122121212122112212111212211111111111111111111111", "positions_angstrom": [[7.364, 4.855, 9.023], [4.188, 1.703, 13.988], [0.433, 1.921, 11.034], [8.324, 0.786, 13.277], [0.617, 8.298, 5.715], [5.634, 7.336, 8.396], [5.632, 4.907, 11.363], [6.863, 6.361, 8.845], [9.142, 0.391, 14.614], [8.092, 10.269, 7.792], [0.619, 5.64, 5.851], [5.068, 8.041, 9.728], [3.835, 1.949, 5.225], [0.667, 4.243, 6.681], [4.625, 6.351, 7.57], [8.202, 0.136, 6.197], [4.425, 3.103, 7.466], [7.179, 9.641, 5.385], [0.771, 4.534, 8.279], [8.822, 2.155, 8.426], [4.677, 1.736, 8.305], [6.47, 4.129, 10.177], [8.435, 2.931, 7.059], [3.645, 0.195, 12.032], [10.523, 3.412, 10.653], [4.056, 7.257, 10.732], [4.869, 0.512, 13.141], [1.352, 7.004, 6.311], [7.817, 1.752, 6.074], [5.42, 7.312, 5.224], [9.778, 3.491, 6.359], [10.556, 1.29, 12.423], [3.579, 0.453, 5.868], [0.535, 6.009, 10.338], [2.006, 3.444, 6.248], [3.138, 0.892, 10.653], [9.753, 10.49, 5.717], [1.272, 7.04, 7.944], [2.421, 10.245, 9.799], [5.799, 8.831, 5.79], [1.947, 2.981, 14.124], [2.869, 7.014, 5.762], [5.038, 9.708, 14.062], [7.788, 0.97, 8.84], [6.238, 1.427, 8.629], [0.658, 9.84, 6.213], [8.892, 4.969, 9.457], [2.009, 0.063, 5.658], [0.334, 8.612, 9.965], [0.725, 9.852, 7.822], [7.984, 0.568, 10.426], [6.092, 0.827, 12.163], [3.978, 0.544, 7.446], [3.627, 3.347, 6.071], [9.24, 6.065, 15.475], [0.125, 0.87, 9.836], [5.976, 8.555, 7.383], [4.214, 4.76, 5.472], [7.401, 4.099, 7.582], [8.77, 6.29, 13.903], [9.799, 9.406, 17.548], [4.098, 1.803, 9.791], [10.436, 4.676, 9.67], [1.162, 7.264, 9.55], [7.565, 0.161, 11.967], [4.956, 3.98, 12.484], [0.865, 10.025, 9.384], [6.616, 6.042, 12.007], [4.566, 9.791, 5.307], [4.319, 6.324, 5.967], [2.082, 1.971, 11.243], [2.61, 7.488, 10.139], [7.479, 4.27, 21.98], [10.066, 2.517, 23.078], [4.816, 9.52, 23.071], [3.259, 4.192, 18.131], [10.069, 9.517, 23.076], [8.92, 0.771, 23.504], [6.07, 6.018, 21.495], [3.348, 6.019, 21.691], [2.232, 4.27, 21.982], [5.755, 6.036, 19.47], [4.701, 4.299, 19.581], [0.517, 2.504, 19.36], [10.066, 6.016, 23.078], [6.11, 4.273, 23.455], [9.942, 7.823, 19.582], [1.978, 4.204, 19.754], [0.86, 7.772, 23.444], [7.211, 7.78, 19.82], [4.387, 9.57, 17.861], [2.233, 7.771, 21.975], [10.646, 7.234, 15.642], [8.918, 4.27, 23.506], [10.736, 0.914, 15.077], [0.859, 4.266, 23.452], [10.526, 4.892, 15.46], [1.949, 0.736, 19.841], [3.259, 7.831, 18.104], [3.281, 0.759, 18.304], [4.678, 0.756, 19.735], [7.482, 7.765, 21.976], [2.661, 4.177, 16.174], [3.346, 2.522, 21.695], [7.191, 0.777, 19.795], [7.214, 2.539, 17.916], [8.131, 4.806, 16.061], [0.821, 2.512, 21.496], [5.856, 2.506, 19.395], [8.6, 6.016, 21.684], [2.131, 9.456, 14.274], [6.067, 2.528, 21.495], [7.483, 0.77, 21.977], [3.345, 9.521, 21.683], [0.534, 9.534, 19.306], [6.109, 0.772, 23.443], [8.386, 0.801, 17.889], [5.862, 9.533, 19.385], [8.92, 7.763, 23.504], [9.641, 6.009, 17.897], [8.595, 2.522, 21.69], [3.669, 7.774, 23.502], [9.944, 4.241, 19.628], [4.816, 2.522, 23.081], [1.976, 7.854, 19.736], [2.23, 0.77, 21.977], [4.521, 6.049, 17.617], [3.669, 0.768, 23.502], [1.933, 6.033, 17.879], [0.818, 9.521, 21.491], [6.11, 7.77, 23.448], [8.464, 7.818, 18.074], [8.466, 4.254, 18.134], [3.669, 4.273, 23.512], [4.818, 6.021, 23.08], [0.521, 6.031, 19.382], [6.068, 9.516, 21.488], [9.904, 0.763, 19.37], [1.843, 9.653, 17.68], [7.225, 4.252, 19.849], [0.825, 6.015, 21.498], [4.369, 2.448, 17.898], [0.86, 0.765, 23.45], [8.592, 9.517, 21.694], [7.079, 5.987, 18.015], [6.259, 5.805, 16.09], [8.144, 7.25, 16.118], [1.846, 2.353, 17.798], [2.818, 7.768, 16.06], [5.758, 7.159, 14.639], [5.297, 4.273, 15.454], [0.735, 2.919, 15.9], [3.862, 3.798, 14.146], [4.405, 5.685, 10.633], [9.76, 2.667, 17.63], [7.556, 9.051, 12.162], [9.532, 9.322, 14.59], [0.701, 9.161, 15.721], [4.132, 7.818, 12.228], [3.828, 8.101, 14.141], [7.235, 9.535, 17.907], [3.088, 5.94, 14.135], [7.297, 7.391, 13.224], [1.829, 5.96, 15.674], [8.31, 0.853, 15.908], [1.869, 1.018, 13.426], [4.675, 7.759, 19.586]]}, "run_times": ["melt and quench of 2 cells with the learned potential PET-MAD, 64 runs (167 atoms): 2,313 to 8,141 s each on 4 vCPUs (AMD EPYC, Intel Xeon).", "r²SCAN relaxation, 128 runs (167 atoms): 123 to 738 s each on 16 vCPUs (AMD EPYC, Intel Xeon).", "HSE06 single point, 4 runs (167 atoms): 659 to 696 s each on 16 vCPUs (AMD EPYC)."]}